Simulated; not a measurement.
{"formula": "BaSrCa2Au4", "space_group": "R-3m", "property": "optical response and colour of a metal", "method": {"name": "r²SCAN", "program": "our DFT code", "known_error": "In our tests on 21 metals, its reflectance near 633 nm missed the measured one by 4 percentage points in the median, but by 19 to 28 in copper, TiN and AuAl₂, and in an earlier test by 38 in VN."}, "notes": ["The spectrum is that of independent particles, without local fields or spin–orbit coupling. The free electrons' damping isn't calculated, but taken as 0.1 eV. The transitions between bands are smeared by 0.1 eV, and their lifetimes, which would smooth peaks and dips, are left out.", "A reflectance is a flat surface's at normal incidence, and the colour is that of its mirror reflection in daylight. They and ε are means over polarisations. The film is free-standing and has that mean ε, and the sunlight is AM1.5G. The sphere is far smaller than the wavelength, and a value for a range is a mean over photon energy. The dip is the lowest clear local minimum from 390 to 750 nm, and its place is only rough.", "r²SCAN puts the filled d bands of Au too high, so any transitions from them begin too low, in a true metal by some tenths of an eV.", "The lowest plasmon is taken as the first energy at which ε₁ rises through zero with an ε₂ under 2, or under 5 if that zero is sharp. The strongest peak of energy loss can lie far higher. Over 8 eV ε₁ often grazes zero, so the plasmon can be many eV wide, and another zero could have counted. Its energy hasn't been tested against measurement."], "structure": {"cell": {"a": 5.047, "c": 30.831}, "sites": [["Ba", "3a", 0, 0, 0], ["Sr", "3b", 0, 0, 0.5], ["Ca", "6c", 0, 0, 0.2445], ["Au", "6c", 0, 0, 0.1138], ["Au", "6c", 0, 0, 0.3959]], "relaxed_in": "r²SCAN", "starting_structure": "a calculated one from the Alexandria database"}, "values": {"unscreened_plasma_energy_of_free_electrons_eV": 3.82, "least_unscreened_plasma_energy_over_polarisations_eV": 3.17, "polarisation_of_plasmon_and_onset": "across c", "lowest_plasmon_eV": 10.46, "interband_onset_eV": null, "reflectance_percent": {"450 nm": 32, "550 nm": 49, "633 nm": 61, "650 nm": 64}, "permittivity_at_633_nm": {"ε1": -6.1, "ε2": 6.2}, "dip_in_reflectance": {"wavelength_nm": 490, "reflectance_percent": 25}, "interband_ε2": {"0.5 eV": 54, "0.75 eV": 33, "1 eV": 27, "1.25 eV": 19, "1.5 eV": 13, "2 eV": 5.8, "3 eV": 6.2, "5 eV": 5.3}, "plasmonic_quality_−ε1/ε2_at_633_nm": 0.97, "colour_CIELAB": {"L*": 74, "a*": 12, "b*": 21, "C*": 24}, "sunlight_absorbed_by_an_opaque_piece_percent": 40, "daylight_through_a_10_nm_film_percent": 61, "width_of_hyperbolic_range_eV": 0.0, "absorption_of_a_small_sphere_in_water_um2_per_um3": {"400 to 700 nm": 36, "700 to 1350 nm": 6.4}, "mean_interband_ε2_from_800_to_2500_nm": 27}, "ground_state": {"method": "r²SCAN", "program": "our DFT code", "energy_above_hull_meV_per_atom": 77, "magnetic_order": "none"}, "repeats": [{"of": "a metal's optical spectrum", "report": ["Where the record gives no value, any figure that this repeat has for it isn't a value either.", "Optical spectrum by independent particles, in VASP with r²SCAN, on the structure that r²SCAN relaxed in our DFT code, without local fields or spin–orbit coupling. It takes from our DFT code what the highest bands add to ε₁. The free electrons' damping isn't calculated, but taken as 0.1 eV. VASP smears the transitions by 0.25 eV, against 0.1 in our DFT code, so more of the lowest ones' absorption can show at 0.5 eV.", "The free electrons' plasma energy is 3.72 eV (4.0 across c and 3.1 along c). The plasmon is given for light polarised across c, where the crystal conducts best. That polarisation's ε₁ first rises through zero at 2.48 eV, but with an ε₂ of 5.1 that is too damped to count as a plasmon. The lowest zero that is sharp, or has little loss, is the plasmon at 10.42 eV.", "The transitions between bands give a mean ε₂ of 54 at 0.5 eV, 27 at 1 eV, 6.1 at 2 eV, 6.3 at 3 eV and 4.8 at 5 eV. Up to 8 eV, it has a peak of 6.9 at 3.3 eV. For light polarised across c, their ε₂ is already over 1 at 0.3 eV, the lowest energy that is looked at, so no onset is given. A clear window, in which it stays under 1 just above the plasmon, is looked for only where the plasmon lies under 5 eV.", "At 633 nm (1.96 eV) the mean ε is −5.9 + 6.7i, so that −ε₁/ε₂ is 0.87, and a flat surface reflects 60%, as a mean over polarisations. By axis it reflects 59% across c and 63% along c, a contrast of 4 points.", "It reflects 31% at 450 nm, 44% at 550 nm and 62% at 650 nm, with a dip to 30% at 481 nm. In daylight that is a lightness L* of 73, with a* = 11 (red is positive and green negative) and b* = 18 (yellow is positive and blue negative), for a chroma of 21.", "An opaque piece absorbs 42% of sunlight (AM1.5G), and a free film 10 nm thick, with its ε averaged over directions, would pass 58% of daylight.", "A sphere of it in water, far smaller than the wavelength, has a cross-section for absorption, in μm² for each μm³, of 35 from 400 to 700 nm and 6.9 from 700 to 1350 nm, as means over photon energy. Between 0.5 and 5 eV its most prominent peak is at 2.24 eV, where it is 46 and ε is −2.0 + 4.5i for the polarisation that absorbs most. By 5 eV it has risen further, to 70. The sphere's plasmon needs ε₁ near −3.5 and a small ε₂.", "From 800 to 2500 nm the transitions between bands give a mean ε₂ of 28. Within that range their ε₂ is 54 at 0.5 eV, 36 at 0.75 eV, 27 at 1 eV, 19 at 1.25 eV and 13 at 1.5 eV.", "From 3.37 eV to 5.09 eV, ε₁ is negative for one polarisation and positive for another, and that is the widest of several such stretches. But to count as hyperbolic it has to be larger in size than ε₂ in both, and no such range is 0.05 eV wide. Within that stretch it comes nearest at 4.68 eV, where ε is 0.60 + 4.8i across c and −0.50 + 3.9i along c.", "These values are from the mean of the spectra on several k-meshes, whose plasma energies are 3.7, 3.7 and 3.8 eV."]}], "notes_on_the_results": {"notes": ["The free electrons' plasma energy is 3.82 eV (4.1 across c and 3.2 along c). The plasmon is given for light polarised across c, where the crystal conducts best. That polarisation's ε₁ first rises through zero at 2.46 eV, but with an ε₂ of 4.4 that is too damped to count as a plasmon. With such a loss a zero counts only if its width is under a fifth of its energy, and this one's width is 1.01 eV. The lowest zero that is sharp, or has little loss, is the plasmon at 10.46 eV. By axis, the lowest plasmons are: none under 8 eV (a zero at 2.46 eV is too damped) across c and 2.44 eV (a zero at 0.72 eV is too damped) along c.", "Up to 8 eV, the mean ε₂ of the transitions between bands has local peaks of 7.6 at 3.4 eV, 5.6 at 5.1 eV and 3.2 at 7.5 eV. For light polarised across c, the ε₂ of the transitions between bands is already over 1 at 0.3 eV, the lowest energy that is looked at, so no onset is given. A clear window, in which it stays under 1 just above the plasmon, is looked for only where the plasmon lies under 5 eV.", "At 633 nm, depending on the polarisation, it reflects 59% across c and 65% along c, a contrast of 6 points.", "Between 0.5 and 5 eV, a small sphere of it in water absorbs with its most prominent peak at 2.28 eV, where its cross-section for each volume is 58 μm² per μm³ and ε is −3.6 + 3.5i for the polarisation that absorbs most. The sphere's plasmon needs ε₁ near −3.5 and a small ε₂.", "From 3.73 eV to 4.79 eV, ε₁ is negative for one polarisation and positive for another, and that is the widest of several such stretches. But to count as hyperbolic it has to be larger in size than ε₂ in both, and no such range is 0.05 eV wide. Within that stretch it comes nearest at 4.36 eV, where ε is 0.80 + 4.7i across c and −1.3 + 4.9i along c."]}, "run_times": {"this_property": ["Our DFT code, r²SCAN single point with independent-particle optics (8 atoms, 338 k-points, 169-point k-mesh for the optics, 142 bands, k·p interpolation between the k-points): 66 s on 4 vCPUs (AMD EPYC)."]}}